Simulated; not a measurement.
{"formula": "Zr7PS12", "space_group": "R-3", "property": "Bader charges", "method": {"name": "r²SCAN, with Bader's analysis of the density", "program": "our DFT code", "known_error": "In our tests on over 100 crystals, our DFT code's and VASP's mean charges of an element differed by 0.01 e in the median, and by about 0.3 e at most, in perchlorates, where our DFT code's match a calculation with all the electrons."}, "notes": ["Sites are numbered by element in the order of the structure's list, and are given only where an element's atoms differ by 0.05 e or more.", "A Bader charge is not an oxidation state: in a salt it's usually smaller, and in an alloy it also counts how the atoms share the space.", "Our own script averages the atoms' charges, and gives any maximum of the density on a bond between two like atoms of a non-metal or metalloid to those atoms.", "Electrons between the atoms, as in an electride, count as an atom's unless the density has a maximum there."], "values": {"mean_charges_e": {"Zr": 2.13, "P": -1.66, "S": -1.11}, "charges_of_unlike_sites_e": {"Zr1": 2.18, "Zr2": 2.13}, "mean_basin_volumes_Å3": {"Zr": 12.6, "P": 24.2, "S": 28.9}}, "structure": {"cell": {"a": 13.298, "c": 8.991}, "sites": [["Zr", "3a", 0, 0, 0], ["Zr", "18f", 0.0506, 0.1854, 0.3269], ["P", "3b", 0, 0, 0.5], ["S", "18f", 0.0275, 0.5864, 0.1629], ["S", "18f", 0.0477, 0.1729, 0.83]], "relaxed_in": "r²SCAN", "starting_structure": "a calculated one from the Alexandria database"}, "ground_state": {"method": "r²SCAN", "program": "our DFT code", "energy_above_hull_meV_per_atom": 66, "magnetic_order": "none"}, "notes_on_the_results": {"notes": ["The remaining notes are on the crystal's structure and ground state.", "The ground state's Fermi level lies about 0.3 eV above a gap of about 0.9 eV, with 1 electron between them for every 20 atoms."]}, "run_times": {"this_property": ["Our DFT code, r²SCAN single point with Bader charges (20 atoms, 6×6×6 k-mesh): 21 s on 16 vCPUs (Intel Xeon)."]}}